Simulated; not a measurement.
{"formula": "Ga0.875Mo0.125N", "space_group": "P6_3mc", "property": "random alloy", "of": {"alloy": "Ga1-xMoxN", "x": 0.125}, "method": {"name": "r²SCAN on a special quasirandom cell of 64 atoms, at 0 K and without the entropy of mixing; the gap is HSE06's without spin–orbit coupling, from that cell's highest filled level to its lowest empty one", "program": "The DFT code, and icet 4.0 for the arrangement", "known_error": "We have no test on such magnets, and in our tests on 44 magnetic insulators of 3d metals HSE06 missed the measured gap by 0.7 eV on average."}, "notes": ["Those differ slightly, which adds to the error of any difference between the runs, and can by itself fail a check.", "The gap is that of one small arrangement, whose outermost levels may lie on a few atoms, so it can differ in a larger cell.", "Without a U, r²SCAN's gap in a compound with moments on an open d shell can be several times too narrow, or missing.", "HSE06 can hold up the moments of an open d shell, and open a false gap in a compound that is really a metal, or make a real gap far too wide.", "The cell holds only 4 Mo atoms, so it is a rough stand-in for a random alloy.", "The distances are means over each shared site's 4 nearest atoms.", "The formation energy is relative to α-Ga, bcc Mo and N₂ molecules.", "Our list of phases has no other structure of this formula, so none was compared."], "caution": "Some of these results are doubtful; see the notes after them.", "structure": {"cell": {"a": 3.209, "c": 5.229}, "sites": [[{"Ga": 0.875, "Mo": 0.125}, "2b", "1/3", "2/3", 0], ["N", "2b", "1/3", "2/3", 0.3768]], "relaxed_in": "r²SCAN", "starting_structure": "one between the relaxed GaN and MoN, both begun in the structure of GaN, which is a calculated one from the Materials Project"}, "values": {"band_gap_eV": 0.87, "mixing_energy_meV_per_atom": 106.7, "interaction_parameter_eV_per_shared_site": 1.95, "formation_energy_eV_per_atom": -0.493, "net_spin_moment_μB_per_atom": 0.03, "mean_sizes_of_spin_moments_in_atomic_spheres_μB": {"Mo": 0.24}, "density_g_per_cm3": 6.2, "volume_Å3_per_atom": 11.65, "volume_above_vegards_law_percent": 1.8, "mean_nearest_neighbour_distances_Å": {"Ga–N": 1.95, "Mo–N": 2.1}}, "ground_state": {"method": "r²SCAN", "program": "dft", "energy_above_hull_meV_per_atom": 149}, "notes_on_the_results": {"notes": ["MoN keeps this space group, but differs much from GaN in its atoms' places or its cell's shape, and the mixing energy and Vegard's law are taken from that form.", "Among measured and predicted phases the hull is of GaN (P6_3mc), Mo5N6 (P6_3/mcm) and Mo3Ga (Pm-3n), and lies 42 meV per atom below those end members.", "Neither end member was found to have moments, and the cell was started with parallel spins on Mo. Another cell, which was started without spin, gave a mixing energy of 112.4 meV per atom, at x = 0.125. No other start was tried, so a lower state may exist.", "Two Mo atoms in the cell lie only 2.31 Å apart, against 3.07 for the nearest two of Ga, so its values may be those of bonded pairs.", "The structure is the supercell's average, in GaN's symmetry, and the atoms lie up to 0.50 Å from its sites. A learned potential took the relaxation's first steps, and DFT finished it."]}, "run_times": {"this_property": ["r²SCAN single point, 14 runs: from 4 s (4 atoms, 245 k-points, spin-polarised) to 26 s (4 atoms, 3,456 k-points) on 4 vCPUs, summing to 2.6 min.", "r²SCAN single point (64 atoms, 6×6×6 k-mesh): 5.5 min on 16 vCPUs (AMD EPYC).", "r²SCAN single point (64 atoms, 6×6×6 k-mesh, spin-polarised): 6.8 min on 32 vCPUs (AMD EPYC).", "r²SCAN relaxation, 6 runs (4 atoms): from 4 s (245 k-points, 4 steps) to 23 s (864 k-points, spin-polarised, 9 steps) on 4 vCPUs, summing to 82 s.", "r²SCAN relaxation, 3 runs: from 10 s (4 atoms, 5,324 k-points, 6 steps) to 6.6 min (64 atoms, 4×4×4 k-mesh, spin-polarised, 5 steps) on 16 vCPUs (AMD EPYC), summing to 11 min.", "r²SCAN single point with band energies, 3 runs (4 atoms): from 5 s (245 k-points, bands at 3 k-points) to 10 s (1,183 k-points, bands at 330 k-points) on 4 vCPUs, summing to 22 s.", "r²SCAN single point with band energies, 2 runs (64 atoms, 6×6×6 k-mesh, spin-polarised): 7.9 min (bands at 30 k-points) and 12 min (bands at 125 k-points) on 32 vCPUs (AMD EPYC).", "The learned potential PET-MAD, first guess at the structure, which DFT may not use (4 atoms): 14 s on 4 vCPUs (AMD EPYC).", "The learned potential PET-OMat, relaxations of the shaken end members, with the choice of their supercell (64 atoms): 38 s on 4 vCPUs (AMD EPYC).", "icet and the learned potential PET-OMat, search for a special quasirandom structure, and its relaxation to start DFT from (64 atoms): 46 s on 4 vCPUs (AMD EPYC).", "r²SCAN relaxation, unconverged, 2 runs (64 atoms, 4×4×4 k-mesh, 6 steps): 4.7 min and 12 min (spin-polarised) on 16 vCPUs (AMD EPYC).", "HSE06 single point with band energies, 2 runs (64 atoms, 8 k-points, spin-polarised): 5.5 min (bands at 3 k-points) and 7.7 min (bands at 7 k-points) on 32 vCPUs (AMD EPYC).", "PBEsol+U single point, 2 runs (64 atoms, 8 k-points, spin-polarised): 29 to 35 s each on 16 vCPUs (AMD EPYC).", "PBEsol+U search for the lowest filling of the orbitals (64 atoms, 8 k-points, spin-polarised, light settings): 3.4 min on 16 vCPUs (AMD EPYC).", "HSE06 single point with band energies (64 atoms, 8 k-points, bands at 3 k-points, spin-polarised): 50 min on 32 vCPUs (AMD EPYC).", "Together these used 58 vCPU-hours.", "Its runs, timed or not, include those on its pure end members."]}}